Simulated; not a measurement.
{"formula": "Sr2Pd3AgGa4", "space_group": "P-4m2", "property": "electric field gradients and quadrupole couplings", "method": {"name": "r²SCAN", "program": "dft", "known_error": "In our tests on 74 crystals, 83 quadrupole couplings of various elements lay typically 10% from the measured ones, and within 25% four times in five, though small ones can be far off."}, "caution": "Some of these results are doubtful; see the notes after them.", "values": {"sites": null}, "structure": {"cell": {"a": 4.494, "c": 10.088}, "sites": [["Sr", "2g", 0, 0.5, 0.2499], ["Pd", "1a", 0, 0, 0], ["Pd", "2g", 0, 0.5, 0.6232], ["Ag", "1b", 0.5, 0.5, 0], ["Ga", "1c", 0.5, 0.5, 0.5], ["Ga", "1d", 0, 0, 0.5], ["Ga", "2g", 0, 0.5, 0.8734]], "relaxed_in": "r²SCAN", "starting_structure": "a calculated one from the Alexandria database"}, "ground_state": {"method": "r²SCAN", "program": "dft", "energy_above_hull_meV_per_atom": 37, "magnetic_order": "none"}, "notes_on_the_results": {"notes": ["The gradients are for atoms at rest. Vzz is the tensor's principal value of largest size, in 10²¹ V/m², and η its asymmetry. C_Q is the size of eQVzz/h, for ⁶⁹Ga, which has spin 3/2 and Q = +171 mb (Stone, IAEA, INDC(NDS)-0833, 2021). A site's number counts its element's sites in the structure's order. None is given as a value, since a gradient at Ga didn't settle.", "The gradient at Ga1 didn't settle, since its Vzz of about +0.19 changes by 0.10 on a coarser mesh of k-points.", "The gradient at Ga2 didn't settle, since its Vzz of about −0.11 changes by 0.19 on a coarser mesh of k-points.", "At Ga3, Vzz = −2.07 along c (towards a neighbouring Pd) and η = 0.59, so ⁶⁹Ga has C_Q = 8.58 MHz and its NQR line at 4.53 MHz. A coarser mesh of k-points changes it by 7%.", "By Löwdin's projections, Ga3's p orbital along the axis of Vzz holds 0.78 electrons, and the two across it 0.77 each on average. These counts move charge from anions to cations, so they compare only between sites with like neighbours, and to about 0.03 electron. In our tests an imbalance of under 0.2 electron followed the gradient poorly.", "Vzz at other sites: Sr +1.24, Pd1 +7.12, Pd2 −1.58, Ag +8.42.", "At another element's site that isn't called unsure, a coarser mesh of k-points may change the gradient by up to a quarter, or by 0.04 × 10²¹ V/m² where it is small."]}, "run_times": {"this_property": ["r²SCAN single point with electric field gradients, 2 runs (10 atoms): 18 s (968 k-points) and 50 s (1,960 k-points) on 16 vCPUs.", "r²SCAN single point (10 atoms, 432 k-points): 53 s on 4 vCPUs (AMD EPYC).", "Together these used 22 vCPU-minutes."]}}